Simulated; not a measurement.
{"formula": "Ca2Cu4InSn3", "space_group": "P-4m2", "property": "relaxed structure and formation energy", "method": {"name": "r²SCAN", "program": "dft", "known_error": "On alloys and other crystals with few anions or none in our tests, it missed measured formation enthalpies by 0.05 eV per atom and volumes by 1.5% on average. Its competing phases and elements may have used any of our builds. Put on one zero, their energies agreed within 0.13 meV per atom in nine of ten, but about one magnetic run in fifty ended in another state."}, "notes": ["A learned potential took the relaxation's first steps, and DFT finished it. No distortion of lower symmetry was looked for, except any that an order of spins or orbitals brings, so the crystal may be unstable against one.", "The values with spin–orbit coupling rest on a further run, with no atom moved. All the others leave it out.", "The hull is built from a list of measured and predicted phases of these elements, in the same method. Most of those were relaxed by a learned potential and then loosely by DFT, which in a few left the potential's cell as it was.", "In our tests the cohesive energies of 22 transition metals missed by 0.4 eV per atom on average, and a compound carries its elements' errors in proportion.", "The states at the Fermi level are averaged over about 0.1 eV.", "A label such as Cu1 counts that element's sites, in the structure's order.", "The formation energy is relative to fcc Ca, fcc Cu, tetragonal In and grey Sn.", "Our list of phases has no other structure of this formula, so none was compared.", "r²SCAN puts grey tin, the reference for Sn, about 0.1 eV per atom too far below white tin, the metal (against the real difference in Mehl et al., arXiv:2010.07168). So a metal's formation energy can be about 0.1 eV too high for each Sn atom, as our fit to measured intermetallics also finds, with a wide scatter. That changes its energy above the hull only where elemental Sn is a competing phase."], "values": {"formation_energy_eV_per_atom": -0.315, "energy_above_hull_meV_per_atom": 28, "cohesive_energy_eV_per_atom": 3.51, "band_gap_eV": 0.0, "states_at_fermi_level_per_eV_per_atom": 0.37, "unenhanced_sommerfeld_coefficient_mJ_per_K2_per_mol_of_atoms": 0.87, "density_g_per_cm3": 6.42, "volume_Å3_per_atom": 20.83, "magnetic_order": "none", "formation_energy_with_spin_orbit_eV_per_atom": -0.315, "band_gap_with_spin_orbit_eV": 0.0, "states_at_fermi_level_with_spin_orbit_per_eV_per_atom": 0.37, "dimensions_of_bonding": 3, "is_polar": false, "nearest_neighbours_Å": {"Cu–Sn": 2.53, "Cu–In": 2.66, "Ca–Sn": 3.32}, "neighbours": {"Ca": "6 Sn (4 at 3.32 and 2 at 3.59 Å), 8 Cu at 3.38 Å and 2 In at 3.59 Å [1 more Sn at 3.95 Å]", "Cu1 and Cu2": "4 Sn at 2.59 Å, 4 Cu at 3.10 Å and 4 Ca at 3.38 Å", "Cu3": "3 Sn (1 at 2.53 and 2 at 2.66 Å), 2 In at 2.66 Å and 4 Ca at 3.38 Å", "In": "4 Cu at 2.66 Å, 4 Sn at 3.10 Å and 4 Ca at 3.59 Å [distorted cuboctahedron]", "Sn1": "4 Cu at 2.66 Å, 4 In at 3.10 Å and 4 Ca at 3.59 Å [distorted cuboctahedron]", "Sn2": "5 Cu (1 at 2.53 and 4 at 2.59 Å) and 4 Ca at 3.32 Å [1 more Ca at 3.95 Å]"}, "lowest_mixture_of_other_formulas": [{"formula": "CaCu2Sn2", "space_group": "C2/m", "share_of_atoms": 0.75, "formation_energy_eV_per_atom": -0.338, "structure_is_from": "the Materials Project"}, {"formula": "CaIn2", "space_group": "P6_3/mmc", "share_of_atoms": 0.15, "formation_energy_eV_per_atom": -0.594, "structure_is_from": "the Materials Project"}, {"formula": "Cu", "share_of_atoms": 0.1}], "energy_above_that_mixture_meV_per_atom": 28}, "structure": {"cell": {"a": 4.388, "c": 10.818}, "sites": [["Ca", "2g", 0, 0.5, 0.2378], ["Cu", "1a", 0, 0, 0], ["Cu", "1b", 0.5, 0.5, 0], ["Cu", "2g", 0, 0.5, 0.6383], ["In", "1c", 0.5, 0.5, 0.5], ["Sn", "1d", 0, 0, 0.5], ["Sn", "2g", 0, 0.5, 0.8722]], "relaxed_in": "r²SCAN", "before_relaxation": {"source": "a calculated one from the Alexandria database", "space_group": "P-4m2", "cell": {"a": 4.426, "c": 10.974}, "sites": [["Ca", "2g", 0, 0.5, 0.237], ["Cu", "1a", 0, 0, 0], ["Cu", "1b", 0.5, 0.5, 0], ["Cu", "2g", 0, 0.5, 0.6394], ["In", "1c", 0.5, 0.5, 0.5], ["Sn", "1d", 0, 0, 0.5], ["Sn", "2g", 0, 0.5, 0.8718]]}}, "notes_on_the_results": {"notes": ["No lower state came from starting with parallel spins."]}, "run_times": {"relaxation_and_ground_state": ["The learned potential PET-MAD, first guess at the structure, which DFT may not use (10 atoms): 13 s on 4 vCPUs (AMD EPYC).", "r²SCAN single point, 5 runs (10 atoms): from 10 s (144 k-points, light settings) to 24 s (432 k-points) on 4 vCPUs, summing to 84 s.", "r²SCAN relaxation (10 atoms, 196 k-points, 4 steps): 11 s on 16 vCPUs (AMD EPYC).", "r²SCAN single point with band energies (10 atoms, 256 k-points, bands at 121 k-points): 21 s on 16 vCPUs (AMD EPYC).", "r²SCAN single point with density of states (10 atoms, 147 k-points, 1,176-point k-mesh for the density of states): 13 s on 16 vCPUs (AMD EPYC).", "r²SCAN+SOC single point with density of states (10 atoms, 147 k-points, 1,176-point k-mesh for the density of states): 49 s on 16 vCPUs (AMD EPYC).", "Together these used 32 vCPU-minutes."]}}